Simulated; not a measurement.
{"formula": "MnScWO6", "space_group": "P4_2nm", "property": "band gap and magnetic moments under pressure", "method": {"name": "r²SCAN+U (U = 1.7 eV on Mn and 3 eV on W), from cells of slightly less and more volume with the shape and atoms relaxed, at 0 K", "program": "dft", "known_error": "In our tests of r²SCAN on nine mostly stiff crystals without moments, the gap's dE/d ln V was on average 1.0 eV from the measured one and its dE/dP 7 meV per GPa, though a soft crystal's error per GPa can be many times that, and those tests say nothing of a magnet's slopes."}, "notes": ["The slopes leave out spin–orbit coupling, which can change them.", "The remaining notes are on the crystal's structure and ground state.", "In our tests on oxides, the gap in r²SCAN with a U missed measured ones by 0.5 eV on average, and was about as often too wide as too narrow.", "r²SCAN+U can choose the wrong magnetic order, or give one to a crystal that really has none."], "caution": "Some of these results are doubtful; see the notes after them.", "structure": {"cell": {"a": 4.743, "c": 9.043}, "sites": [["Mn", "2a", 0, 0, 0], ["Sc", "2a", 0, 0, 0.3311], ["W", "2a", 0, 0, 0.6645], ["O", "4c", 0.1841, 0.1841, 0.834], ["O", "4c", 0.1902, 0.1902, 0.5172], ["O", "4c", 0.2065, 0.2065, 0.1619]], "relaxed_in": "r²SCAN+U (U = 1.7 eV on Mn and 3 eV on W)", "starting_structure": "a calculated one from the Alexandria database"}, "values": {"gap_slope_with_pressure_meV_per_GPa": null, "gap_slope_with_log_volume_eV": null, "least_direct_gap_slope_with_log_volume_eV": null, "log_moment_slope_with_log_volume": null, "hydrostatic_bulk_modulus_GPa": null}, "ground_state": {"method": "r²SCAN+U", "program": "dft", "energy_above_hull_meV_per_atom": 34, "band_gap_eV": 1.35, "band_gap_with_spin_orbit_eV": 1.31, "magnetic_order": "antiferromagnetic"}, "notes_on_the_results": {"notes": ["Under pressure the cell has a strain that costs next to nothing, so no slope is given.", "Its elastic constants didn't settle whether the structure is mechanically stable, and these results are for it with its symmetry kept."]}, "run_times": {"this_property": ["r²SCAN+U relaxation in a fixed cell, 5 runs (36 atoms, 90 k-points, spin-polarised): from 3.5 min (9 steps) to 4.1 min (13 steps) on 16 vCPUs (AMD EPYC), summing to 19 min."]}}